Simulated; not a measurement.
{"fragment": "CH2CH2OH", "formula": "C2H5O", "covered_by": "Cl*, 6 in the cell, or 6.0 a nm²", "face": "Rh(111)", "about": "Part of a network of reactions for the thermal atomic layer deposition of Rh on itself. The slab was cut from the crystal at rev-vdW-DF2's lattice (a = 3.811 Å), and is 6.6 Å thick, with its lowest 50% of atoms held. In rev-vdW-DF2's tests of this slab with Cl, CO and an adatom, a finer k-mesh than the energies' moved an energy of adsorption by up to 0.01 eV (0.6%), a wider cell (where the site was the same) by 0.04 eV (2.1%), and more held layers by 0.06 eV (3.0%), where the percentages are of those energies' mean size. The clean slab has no moment in rev-vdW-DF2, but r²SCAN+rVV10 has a magnetic state that is 3 meV an atom lower, which isn't used.", "method": "Plane-wave PAW DFT in our DFT code. rev-vdW-DF2 made the structures and vibrations, from starts that learned potentials proposed, and r²SCAN+rVV10, optB88-vdW and RPBE are single points on those structures. optB88-vdW is close kin to rev-vdW-DF2, so their agreement shows little. RPBE has no dispersion, so it binds large fragments too weakly, to the slab and to each other. A star marks what is adsorbed. Energies are electronic, with no zero-point energy unless they say so. PET-MAD ran with D3 dispersion. The slab is Rh64, with its lowest 32 atoms held, in a cell of 1.01 nm² by 22.5 Å, with a dipole correction. Its k-mesh is 2×2 shifted for structures and 3×3 shifted for energies, which are extrapolated from a Gaussian smearing of 0.2 eV. Each energy had a search for lower electronic states. rev-vdW-DF2's also tested for a magnet, and the other methods have spin only where it found one. In a bond or a structure the slab's atoms are marked (s) and the layer's (l), and z is from the slab's highest atom under the layer alone. Atoms count as bonded within 1.22 times the sum of their covalent radii plus 0.1 Å, and hollows of different stacking aren't told apart. Wavenumbers are with the slab held still, so by the reduced mass the stretch of a bond to one of its atoms is too low, by up to about half where that atom is much the lighter. The layer is held still too, so the stretch of a heavy atom's bond to one of its light atoms can be several times too low. The layer's copies are spectators, and whatever the equation names is added to them. Every structure has that same count, which stay whole on the slab but are arranged anew, and its energy is taken against the layer alone, as its own search arranged it, which needn't be the lowest way. What is added can squeeze the spectators into the rest of a small cell, which can cost more than on a wide face at this coverage. Only a metal atom that is added, bare or in a complex, may bond to spectators, and not if one of its ligands is their like. Any other bond to one counts as another species, and so as another step. Whether such a layer would form, or last at a process's temperature, isn't tested here.", "the_layer_alone_in_rev-vdW-DF2": {"copies_by_their_bonds": {"Cl to 3 Rh": 4, "Cl to 2 Rh": 2}}, "known_errors": ["Against 9 binding energies of H, O and small molecules on Ru, Rh and Ir, derived from measurements, the mean absolute error was 0.33 eV (29% of the mean size) in rev-vdW-DF2, 0.49 (43%) in r²SCAN+rVV10, 0.33 (29%) in optB88-vdW and 0.29 (25%) in RPBE. In rev-vdW-DF2, all of them were too strong. RPBE's error is mostly that of NH₃ and two alkanes, which it binds too weakly or not at all. In rev-vdW-DF2, 7 differences between them of over 0.2 eV (0.61 on average) were 25% off, and 100% had the right sign. So rev-vdW-DF2 missed our pass mark (0.2 eV and 25%, with differences under 50% off and 85% right in sign). Trends between faces are barely tested. No measured case had a halogen, a precursor or a large ligand, or was on Mo or a compound.", "That check is of clean faces. Among spectators only two values were checked, water's binding among O on Ru and CO's barrier to burning among O on Rh (with 0.44 of a layer, against the measured 0.5), and the mean absolute error was 0.18 eV (20% of the mean size) in rev-vdW-DF2, 0.33 (37%) in r²SCAN+rVV10, 0.18 (21%) in optB88-vdW and 0.27 (30%) in RPBE. These are too few for a pass.", "A lower arrangement may exist. A fragment that is no step's reactant has seldom had such a start.", "Of 161 random states and tops on covered faces, a search twice as long from another seed found one lower by over 0.1 eV for 29 (18%), by 1.12 eV at most, and only a higher one for 25. It found one for 1 of the 2 that had none.", "In 14 random cases with no spin in the narrower cells, VASP's r²SCAN+rVV10 gave the saddles' heights over their two ends within 0.008 eV of this program's on average (1.0% of their mean size), and 0.04 eV at worst."], "search": "The learned potential PET-MAD relaxed 72 starts, and then 32 changes to the lowest. Some were set aside, as it bonded to a spectator (22 starts); it broke up (2 starts). Another learned potential relaxed the lowest again. DFT relaxed 5 of the proposed structures.", "reaction": "2 CH4(g) + H2O(g) → CH2CH2OH* + 2.5 H2(g)", "its_energy_eV": {"covered": {"rev-vdW-DF2": 1.5, "r²SCAN+rVV10": 1.52, "optB88-vdW": 1.38, "RPBE": 2.94, "range": "1.56 eV, 85% of their mean size (0.14 eV without RPBE)", "signs": "agree"}, "clean": {"rev-vdW-DF2": 1.39, "r²SCAN+rVV10": 1.38, "optB88-vdW": 1.34, "RPBE": 2.63}}, "rise_from_the_clean_face_eV": {"rev-vdW-DF2": 0.11, "r²SCAN+rVV10": 0.14, "optB88-vdW": 0.03, "RPBE": 0.31, "range": "0.28 eV, 190% of their mean size (0.11 eV without RPBE)", "signs": "too near zero to tell"}, "in_rev-vdW-DF2": {"bonded": "C to 1 Rh; O to 1 Rh", "bonded_on_the_clean_face": "C to 1 Rh; O to 1 Rh", "bonds_to_the_slab_Å": {"C1–Rh(s)": [2.1], "O7–Rh(s)": [2.15]}, "own_bonds_Å": {"C1–H2": 1.1, "C1–H3": 1.1, "C1–C4": 1.51, "C4–H5": 1.11, "C4–H6": 1.1, "C4–O7": 1.46, "O7–H8": 1.0}, "bader_charge_e": -0.03, "bader_charges_e": {"C1": -0.12, "H2": 0.01, "H3": 0.03, "C4": 0.44, "H5": 0.03, "H6": 0.04, "O7": -1.04, "H8": 0.58}, "work_function_eV": {"the_layer_alone": 5.45, "with_it": 5.21}, "wavenumbers_cm-1": "135 147 177 239 309 404 475 649 693 857 902 1007 1065 1117 1212 1309 1338 1382 1432 2914 2943 2995 3022 3120", "to_the_nearest_spectators_Å": ["H8–Cl(l) 2.02", "H6–Cl(l) 2.63", "H6–Cl(l) 2.88"], "structure_Å": "C1 0.00 0.00 2.15; H2 0.96 -0.49 2.36; H3 0.06 1.03 2.54; C4 -1.14 -0.73 2.82; H5 -0.88 -1.00 3.86; H6 -2.05 -0.11 2.85; O7 -1.54 -1.96 2.15; H8 -1.01 -2.75 2.46; Rh(s) -0.16 0.22 0.07; Rh(s) -1.50 -2.09 0.01; Cl(l) -0.32 -4.65 2.35; Cl(l) -4.41 -0.69 1.85; Cl(l) -2.81 2.53 1.97"}, "run_times": ["a search for a fragment's layers with the learned potential PET-MAD (80 atoms): 1,320 s on 16 vCPUs (AMD EPYC).", "anneals by molecular dynamics, and relaxations with a learned potential, and not DFT (70 atoms): 82 s on one shared H100.", "relaxations with a learned potential, and not DFT, 2 runs (70 to 78 atoms): 1 to 2 s each on one shared H100.", "rev-vdW-DF2 relaxation of a slab in our DFT code, 9 runs (70 to 78 atoms): 43 to 166 s each on 16 vCPUs (AMD EPYC, Intel Xeon).", "rev-vdW-DF2 single point on a slab in our DFT code, with a search for lower electronic states, 3 runs (70 to 78 atoms): 22 to 220 s each on 16 vCPUs (AMD EPYC).", "a search for a fragment's poses with the learned potential PET-MAD (72 atoms): 469 s on 16 vCPUs (AMD EPYC).", "a search for a fragment's poses among spectators with the learned potential PET-MAD (78 atoms): 411 s on 16 vCPUs (Intel Xeon).", "r²SCAN+rVV10 single point on a slab in our DFT code, with a search for lower electronic states, 2 runs (70 to 78 atoms): 106 to 188 s each on 16 vCPUs (AMD EPYC).", "optB88-vdW single point on a slab in our DFT code, with a search for lower electronic states, 2 runs (70 to 78 atoms): 40 to 163 s each on 16 vCPUs (AMD EPYC, Intel Xeon).", "RPBE single point on a slab in our DFT code, with a search for lower electronic states, 2 runs (70 to 78 atoms): 27 to 103 s each on 16 vCPUs (AMD EPYC, Intel Xeon).", "rev-vdW-DF2 force constants of an adsorbate by finite differences in our DFT code, 2 runs (78 atoms): 604 to 1,187 s each on 16 vCPUs (Intel Xeon)."]}